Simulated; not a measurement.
{"formula": "VWMoRu", "space_group": "F-43m", "property": "relaxed structure and formation energy", "method": {"name": "r²SCAN", "program": "dft", "known_error": "On magnetic metals in our tests, it missed measured formation enthalpies by 0.08 eV per atom and volumes by 2% on average. Its competing phases and elements may have used any of our builds. Put on one zero, their energies agreed within 0.13 meV per atom in nine of ten, but about one magnetic run in fifty ended in another state."}, "notes": ["A learned potential took the relaxation's first steps, and DFT finished it. No distortion of lower symmetry was looked for, except any that an order of spins or orbitals brings, so the crystal may be unstable against one.", "The values with spin–orbit coupling rest on a further run, with no atom moved and the spins started along c. All the others leave it out.", "The hull is built from a list of measured and predicted phases of these elements, in the same method. Most of those were relaxed by a learned potential and then loosely by DFT, which in a few left the potential's cell as it was.", "In our tests the cohesive energies of 22 transition metals missed by 0.4 eV per atom on average, and a compound carries its elements' errors in proportion.", "The states at the Fermi level are averaged over about 0.1 eV.", "Our list of phases has no other structure of this formula, so none was compared."], "caution": "Some of these results are doubtful; see the notes after them.", "structure": {"cell": {"a": 6.161}, "sites": [["V", "4a", 0, 0, 0], ["W", "4b", 0.5, 0.5, 0.5], ["Mo", "4c", 0.25, 0.25, 0.25], ["Ru", "4d", 0.75, 0.75, 0.75]], "relaxed_in": "r²SCAN", "before_relaxation": {"source": "a calculated one from the Alexandria database", "space_group": "F-43m", "cell": {"a": 6.202}, "sites": [["V", "4a", 0, 0, 0], ["W", "4b", 0.5, 0.5, 0.5], ["Mo", "4c", 0.25, 0.25, 0.25], ["Ru", "4d", 0.75, 0.75, 0.75]]}}, "values": {"formation_energy_eV_per_atom": -0.084, "energy_above_hull_meV_per_atom": 90, "cohesive_energy_eV_per_atom": 6.23, "band_gap_eV": 0.0, "states_at_fermi_level_per_eV_per_atom": 0.81, "unenhanced_sommerfeld_coefficient_mJ_per_K2_per_mol_of_atoms": 1.9, "density_g_per_cm3": 12.26, "volume_Å3_per_atom": 14.62, "magnetic_order": "ferromagnetic", "kind_of_order_is_decided_in_this_method": true, "net_moment_μB_per_formula_unit": 0.5, "formation_energy_with_spin_orbit_eV_per_atom": -0.078, "band_gap_with_spin_orbit_eV": 0.0, "states_at_fermi_level_with_spin_orbit_per_eV_per_atom": 0.83, "dimensions_of_bonding": 3, "is_polar": false, "nearest_neighbours_Å": {"V–Mo": 2.67, "V–Ru": 2.67, "W–Mo": 2.67}, "neighbours": {"V": "4 Mo at 2.67 Å, 4 Ru at 2.67 Å and 6 W at 3.08 Å", "W": "4 Mo at 2.67 Å, 4 Ru at 2.67 Å and 6 V at 3.08 Å", "Mo": "4 W at 2.67 Å, 4 V at 2.67 Å and 6 Ru at 3.08 Å", "Ru": "4 V at 2.67 Å, 4 W at 2.67 Å and 6 Mo at 3.08 Å"}, "lowest_mixture_of_other_formulas": [{"formula": "WMo", "space_group": "Pm-3m", "share_of_atoms": 0.333, "formation_energy_eV_per_atom": -0.008, "structure_is_from": "OQMD"}, {"formula": "V3Ru5", "space_group": "Pbam", "share_of_atoms": 0.286, "formation_energy_eV_per_atom": -0.29, "structure_is_by_analogy": true}, {"formula": "V2MoRu", "space_group": "Fm-3m", "share_of_atoms": 0.286, "formation_energy_eV_per_atom": -0.309, "structure_is_from": "the Materials Project"}, {"formula": "W7Mo", "space_group": "R-3m", "share_of_atoms": 0.095, "formation_energy_eV_per_atom": -0.003, "structure_is_from": "Alexandria"}], "energy_above_that_mixture_meV_per_atom": 90}, "notes_on_the_results": {"notes": ["The formation energy is relative to bcc V, bcc W, bcc Mo and hcp Ru.", "DFT often gives a metal weak moments that the real one lacks, so this one's may not be real."]}, "run_times": {"relaxation_and_ground_state": ["The learned potential PET-OMat, first guess at the structure, which DFT may not use (4 atoms): 10 s on 4 vCPUs (Intel Xeon).", "r²SCAN single point, 4 runs: from 3 s (4 atoms, 8×8×8 k-mesh, light settings) to 17 s (8 atoms, 256 k-points, spin-polarised, light settings) on 4 vCPUs, summing to 35 s.", "r²SCAN relaxation, 3 runs (4 atoms): from 8 s (9×9×9 k-mesh, spin-polarised, 4 steps) to 11 s (15×15×15 k-mesh, 5 steps) on 4 vCPUs (AMD EPYC), summing to 28 s.", "r²SCAN relaxation (4 atoms, 15×15×15 k-mesh, spin-polarised, 4 steps): 13 s on 16 vCPUs (Intel Xeon).", "r²SCAN single point, 2 runs (spin-polarised, light settings): 25 s (8 atoms, 256 k-points) and 5.8 min (16 atoms, 128 k-points) on 4 vCPUs.", "r²SCAN single point with band energies (4 atoms, 15×15×15 k-mesh, bands at 132 k-points, spin-polarised): 19 s on 4 vCPUs (AMD EPYC).", "r²SCAN single point with density of states (4 atoms, 13×13×13 k-mesh, spin-polarised): 27 s on 4 vCPUs (Intel Xeon).", "r²SCAN+SOC single point with density of states (4 atoms, 13×13×13 k-mesh): 14 s on 16 vCPUs (AMD EPYC).", "Together these used 40 vCPU-minutes."]}}